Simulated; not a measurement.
{"formula": "Rb4PbP2Se8", "space_group": "Ibam", "property": "relaxed structure and formation energy", "method": {"name": "r²SCAN+rVV10", "program": "our DFT code", "known_error": "On compounds with a large volume per atom in our tests, it missed measured formation enthalpies by 0.06 eV per atom and volumes by 1.7% on average. Its competing phases and elements may have used any of our builds. Put on one zero, their energies agreed within 0.13 meV per atom in nine of ten, but about one magnetic run in fifty ended in another state."}, "notes": ["A learned potential took the relaxation's first steps, and DFT finished it. No distortion of lower symmetry was looked for, except any that an order of spins or orbitals brings, so the crystal may be unstable against one.", "The values with spin–orbit coupling rest on a further run, with no atom moved. All the others leave it out. In our tests on six compounds, our DFT code and VASP differed by 0.01 eV per atom on average in the coupling's effect on the formation energy.", "The hull is built from a list of measured and predicted phases of these elements, in the same method. Most of those were relaxed by a learned potential and then loosely by DFT, which in a few left the potential's cell as it was.", "Without spin–orbit coupling, which lowers free atoms of Tl, Pb, Bi and Po, the cohesive energy is too high.", "A label such as Rb1 counts that element's sites, in the structure's order.", "The formation energy is relative to bcc Rb, fcc Pb, black P (measured enthalpies usually start from red P or else from white P, which lies higher) and trigonal Se.", "Our list of phases has no other structure of this formula, so none was compared.", "The gap in r²SCAN+rVV10 is typically 20 to 30% too narrow, by our tests.", "With spin–orbit coupling a gap in r²SCAN+rVV10 is usually too narrow, so it needn't be nearer the real one than the gap without."], "caution": "Some of these results are doubtful; see the notes after them.", "structure": {"cell": {"a": 9.321, "b": 18.923, "c": 10.439}, "sites": [["Rb", "8g", 0, 0.2364, 0.25], ["Rb", "8j", 0.1151, 0.4138, 0], ["Pb", "4a", 0, 0, 0.25], ["P", "8j", 0.2017, 0.1273, 0], ["Se", "8j", 0.0316, 0.8957, 0], ["Se", "8j", 0.245, 0.7403, 0], ["Se", "16k", 0.2078, 0.4236, 0.3275]], "relaxed_in": "r²SCAN+rVV10", "before_relaxation": {"source": "a calculated one from the Materials Project", "space_group": "Ibam", "cell": {"a": 9.529, "b": 19.393, "c": 10.617}, "sites": [["Rb", "8g", 0, 0.2358, 0.25], ["Rb", "8j", 0.1155, 0.4136, 0], ["Pb", "4a", 0, 0, 0.25], ["P", "8j", 0.2017, 0.1257, 0], ["Se", "8j", 0.0294, 0.8955, 0], ["Se", "8j", 0.2452, 0.7371, 0], ["Se", "16k", 0.2099, 0.4254, 0.3289]]}}, "values": {"formation_energy_eV_per_atom": -0.887, "energy_above_hull_meV_per_atom": 0, "cohesive_energy_eV_per_atom": 3.23, "band_gap_eV": 2.12, "gap_is_direct": false, "least_direct_gap_eV": 2.19, "density_g_per_cm3": 4.48, "volume_Å3_per_atom": 30.69, "magnetic_order": "none", "formation_energy_with_spin_orbit_eV_per_atom": -0.87, "band_gap_with_spin_orbit_eV": 1.82, "least_direct_gap_with_spin_orbit_eV": 1.89, "dimensions_of_bonding": 3, "is_polar": false, "nearest_neighbours_Å": {"P–Se": 2.2, "Pb–Se": 3.19, "Rb–Se": 3.31}, "neighbours": {"Rb1": "10 Se (6 at 3.50 to 3.63 and 4 at 4.12 to 4.15 Å)", "Rb2": "8 Se at 3.31 to 3.67 Å", "Pb": "8 Se (4 at 3.19 and 4 at 3.28 Å)", "P": "4 Se (1 at 2.20, 2 at 2.21 and 1 at 2.22 Å)", "Se1": "1 P at 2.22 Å, 2 Pb at 3.28 Å and 3 Rb (1 at 3.31 and 2 at 3.63 Å)", "Se2": "1 P at 2.20 Å and 5 Rb (2 at 3.50 and 3 at 3.53 Å)", "Se3": "1 P at 2.21 Å, 1 Pb at 3.19 Å and 5 Rb (3 at 3.51 to 3.67 and 2 at 4.12 to 4.15 Å)"}, "shortest_distances_of_other_pairs_Å": {"Rb–P": 3.82, "Rb–Rb": 3.9}, "lowest_mixture_of_other_formulas": [{"formula": "Rb3PSe4", "space_group": "Pnma", "share_of_atoms": 0.533, "formation_energy_eV_per_atom": -1.056, "structure_is_from": "Alexandria"}, {"formula": "RbPbPSe4", "space_group": "P2_1/m", "share_of_atoms": 0.467, "formation_energy_eV_per_atom": -0.676, "structure_is_from": "Alexandria"}], "energy_above_that_mixture_meV_per_atom": -9}, "measured": ["Measured on Rb4Pb(PSe4)2 (orthorhombic): band gap 2.22 eV.", "Measured on Rb4Pb(PSe4)2 (orthorhombic): density 4.39 g/cm³ (calculated from X-ray cell).", "Measured on Rb4Pb(PSe4)2 (orthorhombic): density 4.39 g/cm³ (X-ray)."], "notes_on_the_results": {"notes": ["Through its 8 Se, Pb shares edges with 2 Pb and 4 P. Through its 4 Se, P shares edges with 2 Pb. That count leaves out Rb.", "No moments survive from a start with parallel spins.", "The band gap is indirect, from a point near k = (0, 0.33, 0) to the zone-boundary point k = (0.5, 0.5, 0). The least direct gap lies at the zone-boundary point k = (0.5, 0.5, 0). Here k is in the reciprocal axes of the conventional cell.", "Its band edges weren't searched for again with spin–orbit coupling, so its gap with that may be too wide."]}, "run_times": {"relaxation_and_ground_state": ["Our DFT code, r²SCAN+rVV10 single point, 2 runs (30 atoms): 20 s (12 k-points) and 46 s (16 k-points, spin-polarised) on 4 vCPUs (AMD EPYC 9R45).", "Our DFT code, r²SCAN+rVV10 relaxation, 2 runs (30 atoms): 37 s (16 k-points, 8 steps) and 43 s (48 k-points, 2 steps) on 16 vCPUs (Intel Xeon).", "Our DFT code, r²SCAN+rVV10 single point with band energies, 2 runs (30 atoms, 16 k-points): 61 s (bands at 37 k-points) and 74 s (bands at 10 k-points) on 4 vCPUs.", "Our DFT code, r²SCAN+rVV10 single point with band energies, 2 runs (30 atoms, 16 k-points): 16 s (bands at 10 k-points) and 24 s (bands at 40 k-points) on 16 vCPUs.", "Our DFT code, r²SCAN+rVV10+SOC single point with band energies (30 atoms, 12 k-points, bands at 11 k-points): 4 s on one H100 GPU.", "Together these used 45 vCPU-minutes and 4 s of an H100."]}}